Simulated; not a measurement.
{"material": "amorphous SiO₂/largely crystalline HfO₂ with an oxide layer of 50% Ca and 50% Sm", "family": "dipole layers between amorphous silica and largely crystalline hafnia", "design": {"dopant": "Sm", "codopant": "Ca", "share": 50}, "added_cations_1e14_per_cm2": {"Ca": 3.63, "Sm": 3.63}, "method": "Learned potentials made this structure. NEP89 quenched the two films, and PET-MAD relaxed them, and then, with every mass set to 25 u, melted the middle of the stack at 5000 K, held it at 3200 K for 4.5 ps, cooled it to 1400 K in 9 ps and then to 100 K, and relaxed it. r²SCAN in our DFT code at 500 eV (PAW, Γ point, dipole correction) then relaxed it for up to 12 steps, towards 0.12 eV/Å. Atoms tagged 0 stayed where the potentials put them, and those tagged 2 moved as one body. The undoped stacks' and crystalline oxides' values were calculated beforehand in our DFT code, with the same PAW files. A threshold shift is the vacuum step of a blank, which is the same stack with a layer of HfO₂, less this stack's. The learned potential is poor for open 4f shells, so it melted Y in place of Sm, and only the DFT relaxation tells the two apart. There Sm is trivalent, with its 4f electrons held in the core, so their levels are left out of the gap.", "check_against_measurements": "This method missed its check: for six elements, differences between mean shifts were 0.32 V off, where 0.25 was allowed and predicting no change gives 0.44. That supports a large change's direction, and not its size. The other quantities are unchecked. No measured shift was compared for Ca. No measured shift was compared for Sm.", "limits": "There is no silicon channel, gate metal or fixed charge, and the layer was put at the interface by hand. The potentials have no explicit long-range electrostatics. PET-MAD's energies favour large dipoles more than r²SCAN's do, so it probably exaggerates differences between layers. The slab's free faces can set its gap. The melt's height is fixed by an assumed volume for each oxide, which the added thickness mostly repeats.", "note": "This is one small glass. Its step scatters from glass to glass by 0.6 to 1.2 V, depending on the layer, so only the mean of many is a prediction. A state's shares are as our DFT code divides it among the atoms, and another division would give other shares.", "caution": "Some of these results are doubtful; see the notes after them.", "zero_of_the_shifts": "The blank only adds HfO₂ to HfO₂, which should shift nothing, yet its vacuum step lies 0.26 ± 0.05 V from that of the stack with no layer, for an unknown cause. So the zero of these shifts is unsure by about that much, and those from the blank were mostly more negative than the measured ones.", "threshold_shift_of_all_cells_V": {"mean": -0.645, "standard_error": 0.078, "cells": 128, "mean_from_the_stack_with_no_layer": -0.38}, "r2SCAN": {"vacuum_step_hafnia_less_silica_eV": -0.109, "slab_gap_eV": 3.778, "highest_filled_state_shares": {"Si": 0.0, "O": 0.95, "Hf": 0.05, "Sm": 0.0, "Ca": 0.0}, "lowest_empty_state_shares": {"Si": 0.16, "O": 0.65, "Hf": 0.05, "Sm": 0.02, "Ca": 0.12}, "threshold_shift_V": -1.158, "largest_force_left_eV_per_angstrom": 0.076, "dopants": {"Ca": {"effective_coordination_number": 4.29, "oxygen_bond_angstrom": 2.327, "share_of_its_oxygens_on_Si": 0.88, "share_of_its_oxygens_on_Hf": 0.35}, "Sm": {"effective_coordination_number": 5.95, "oxygen_bond_angstrom": 2.329, "share_of_its_oxygens_on_Si": 0.53, "share_of_its_oxygens_on_Hf": 0.63}}, "Si_O_Si_bridges": 37, "oxygens_on_one_Si": 22, "O_O_bonds": 0}, "structure_from_the_learned_potentials": {"cell_angstrom": [10.5, 10.5, 29.0], "elements": "Si O Si O O O O O O Si O O Si O O O Si O O O Si O O O Si O O O O O Si O Si Si Si Si Si Si O O O O O Si Si O O O Si O O Si O Si Si O O Si O Si O O O O Si O O O O O Si O O O O Hf O O O O Hf O O Hf O Hf Hf O O O O O Hf O Hf O Hf O Hf Hf Hf O Hf O Hf O Hf O Hf O O Hf O O Hf O Hf O O O O O O Hf Hf Hf Hf O O O O Hf O O O O O O O O O Hf O O Sm O Ca O O Sm O O O Ca Ca O O O O Sm Ca Sm", "tags": "110101100111101110000000111110101111000111001001001010011001101110010001122221121222121211112112111212122211222112112211121112211222222211112212111111111111111111", "positions_angstrom": [[8.02, 2.284, 14.063], [6.66, 9.058, 12.874], [9.562, 9.841, 6.577], [8.046, 6.732, 12.303], [8.583, 8.67, 5.969], [1.011, 3.062, 12.541], [3.75, 0.761, 9.59], [3.155, 3.699, 8.132], [9.185, 4.072, 5.872], [1.301, 4.636, 13.068], [6.707, 2.57, 14.95], [1.617, 0.538, 12.025], [6.438, 8.332, 9.537], [2.905, 9.26, 7.864], [2.713, 9.083, 10.656], [5.666, 2.818, 10.139], [1.676, 9.4, 11.923], [1.441, 1.63, 7.568], [7.373, 2.01, 6.051], [2.531, 6.176, 7.582], [7.741, 3.559, 6.503], [5.068, 5.57, 7.862], [2.299, 7.861, 5.641], [6.284, 1.317, 8.323], [2.269, 8.352, 15.015], [1.182, 2.884, 9.812], [6.016, 7.297, 10.786], [6.828, 5.409, 15.885], [5.283, 0.611, 13.961], [8.574, 0.166, 7.594], [5.522, 5.197, 16.782], [7.752, 3.458, 8.159], [3.535, 9.658, 9.316], [7.043, 2.451, 9.275], [4.647, 1.63, 10.64], [6.278, 0.174, 12.82], [7.122, 0.737, 7.066], [2.515, 6.272, 5.964], [0.587, 4.054, 7.587], [3.007, 9.537, 15.88], [5.617, 0.52, 11.375], [3.517, 5.581, 9.957], [2.121, 0.061, 5.663], [1.067, 1.28, 5.999], [9.304, 0.645, 16.254], [4.037, 5.784, 5.487], [10.129, 0.573, 5.664], [0.14, 8.983, 11.749], [3.575, 5.255, 8.416], [0.416, 9.106, 7.088], [1.48, 3.342, 16.452], [7.108, 8.424, 6.668], [8.479, 3.667, 13.326], [5.492, 5.781, 6.301], [1.964, 9.177, 6.538], [7.658, 8.971, 10.536], [8.086, 10.07, 16.126], [1.657, 3.068, 8.304], [7.347, 8.009, 8.227], [2.222, 1.946, 12.537], [5.061, 9.056, 9.205], [6.373, 9.893, 6.508], [5.736, 4.921, 13.294], [2.891, 4.668, 13.458], [7.173, 7.953, 11.798], [0.985, 2.749, 5.29], [1.237, 5.369, 5.416], [8.278, 2.083, 10.234], [6.233, 7.219, 6.035], [6.572, 4.59, 5.975], [0.334, 4.105, 5.987], [5.865, 4.181, 18.056], [0.804, 7.966, 15.614], [2.418, 8.302, 21.89], [0.655, 3.368, 23.705], [4.167, 7.188, 22.177], [5.913, 5.782, 21.691], [4.257, 1.904, 16.275], [4.548, 1.794, 20.004], [7.671, 0.562, 23.642], [6.065, 0.324, 19.576], [4.163, 3.372, 23.704], [0.662, 0.56, 23.648], [4.161, 1.937, 22.179], [9.172, 1.781, 15.068], [0.667, 7.185, 22.183], [9.449, 5.656, 19.512], [7.659, 3.371, 23.701], [7.593, 6.982, 20.016], [3.192, 7.072, 15.452], [2.587, 7.78, 18.305], [0.647, 5.202, 14.467], [9.41, 4.521, 23.278], [0.295, 1.866, 19.938], [6.079, 5.83, 19.666], [2.406, 0.525, 21.693], [9.451, 0.316, 19.568], [9.507, 3.999, 18.157], [7.761, 2.995, 18.472], [2.409, 4.52, 23.278], [4.205, 8.307, 17.181], [5.911, 3.053, 21.883], [0.586, 7.917, 17.773], [4.16, 5.812, 23.645], [0.657, 1.935, 22.176], [4.173, 8.62, 23.705], [7.517, 5.36, 13.921], [1.303, 5.81, 17.566], [5.912, 4.522, 23.272], [7.667, 8.621, 23.703], [5.918, 8.305, 21.882], [2.068, 5.146, 15.893], [2.367, 1.666, 18.197], [9.41, 5.781, 21.698], [2.322, 5.986, 19.53], [3.018, 4.171, 18.811], [9.42, 9.773, 23.274], [9.421, 8.303, 21.89], [7.657, 4.493, 19.808], [5.767, 8.653, 15.958], [7.714, 9.789, 19.371], [0.672, 8.618, 23.71], [0.599, 5.54, 11.951], [4.128, 2.563, 18.249], [0.967, 3.196, 18.569], [7.662, 1.937, 22.172], [5.92, 9.77, 23.274], [9.105, 1.409, 17.726], [4.194, 4.641, 16.058], [5.914, 0.528, 21.691], [7.658, 5.814, 23.65], [7.667, 7.188, 22.178], [4.164, 0.562, 23.647], [2.408, 3.049, 21.893], [9.416, 0.528, 21.687], [2.403, 5.777, 21.695], [8.514, 6.94, 14.736], [7.725, 1.786, 20.05], [4.225, 6.632, 20.082], [4.913, 9.819, 18.236], [0.661, 5.81, 23.655], [2.418, 9.771, 23.279], [0.719, 4.626, 19.942], [9.409, 3.055, 21.885], [4.597, 3.081, 14.307], [6.257, 1.614, 17.959], [10.266, 7.248, 13.372], [2.181, 8.657, 13.361], [5.42, 6.593, 17.674], [5.898, 0.37, 16.097], [9.287, 6.965, 17.874], [0.264, 0.068, 16.091], [2.704, 1.852, 14.054], [4.215, 5.858, 11.888], [10.044, 3.848, 10.727], [0.565, 7.087, 19.919], [0.11, 9.551, 18.694], [3.636, 2.323, 11.74], [7.73, 1.013, 12.966], [2.1, 1.177, 16.07], [9.224, 0.193, 10.982], [7.72, 7.802, 16.448]]}, "structure_after_r2SCAN": {"cell_angstrom": [10.5, 10.5, 29.0], "elements": "Si O Si O O O O O O Si O O Si O O O Si O O O Si O O O Si O O O O O Si O Si Si Si Si Si Si O O O O O Si Si O O O Si O O Si O Si Si O O Si O Si O O O O Si O O O O O Si O O O O Hf O O O O Hf O O Hf O Hf Hf O O O O O Hf O Hf O Hf O Hf Hf Hf O Hf O Hf O Hf O Hf O O Hf O O Hf O Hf O O O O O O Hf Hf Hf Hf O O O O Hf O O O O O O O O O Hf O O Sm O Ca O O Sm O O O Ca Ca O O O O Sm Ca Sm", "tags": "110101100111101110000000111110101111000111001001001010011001101110010001122221121222121211112112111212122211222112112211121112211222222211112212111111111111111111", "positions_angstrom": [[8.262, 2.37, 13.817], [6.764, 9.191, 12.795], [9.562, 9.841, 6.577], [8.177, 6.839, 12.152], [8.583, 8.67, 5.969], [1.086, 3.179, 12.443], [3.783, 0.846, 9.456], [3.155, 3.699, 8.132], [9.185, 4.072, 5.872], [1.385, 4.754, 12.93], [6.983, 2.751, 14.716], [1.631, 0.645, 11.87], [6.479, 8.442, 9.517], [2.905, 9.26, 7.864], [2.829, 9.169, 10.585], [5.7, 2.907, 10.064], [1.764, 9.508, 11.802], [1.441, 1.63, 7.568], [7.373, 2.01, 6.051], [2.531, 6.176, 7.582], [7.741, 3.559, 6.503], [5.068, 5.57, 7.862], [2.299, 7.861, 5.641], [6.284, 1.317, 8.323], [2.461, 8.467, 14.841], [1.155, 2.865, 9.797], [6.057, 7.446, 10.777], [6.977, 5.466, 15.696], [5.41, 0.844, 13.744], [8.574, 0.166, 7.594], [5.675, 5.368, 16.617], [7.752, 3.458, 8.159], [3.603, 9.738, 9.244], [7.066, 2.459, 9.261], [4.685, 1.7, 10.515], [6.4, 0.306, 12.643], [7.122, 0.737, 7.066], [2.515, 6.272, 5.964], [0.587, 4.054, 7.587], [3.163, 9.663, 15.712], [5.688, 0.584, 11.202], [3.536, 5.602, 9.949], [2.121, 0.061, 5.663], [1.067, 1.28, 5.999], [9.475, 0.741, 16.049], [4.037, 5.784, 5.487], [10.129, 0.573, 5.664], [0.246, 9.05, 11.604], [3.575, 5.255, 8.416], [0.416, 9.106, 7.088], [1.672, 3.574, 16.287], [7.108, 8.424, 6.668], [8.7, 3.73, 13.013], [5.492, 5.781, 6.301], [1.964, 9.177, 6.538], [7.73, 9.088, 10.459], [8.244, 10.206, 15.9], [1.657, 3.068, 8.304], [7.347, 8.009, 8.227], [2.27, 2.047, 12.381], [5.121, 9.149, 9.106], [6.373, 9.893, 6.508], [5.904, 5.139, 13.091], [2.977, 4.818, 13.302], [7.279, 8.069, 11.74], [0.985, 2.749, 5.29], [1.237, 5.369, 5.416], [8.312, 2.095, 10.187], [6.233, 7.219, 6.035], [6.572, 4.59, 5.975], [0.334, 4.105, 5.987], [6.032, 4.393, 17.906], [1.018, 8.004, 15.422], [2.638, 8.561, 21.682], [0.875, 3.628, 23.497], [4.387, 7.448, 21.968], [6.133, 6.041, 21.483], [4.414, 2.132, 16.103], [4.758, 2.029, 19.811], [7.891, 0.821, 23.434], [6.278, 0.562, 19.384], [4.383, 3.632, 23.495], [0.882, 0.819, 23.439], [4.381, 2.197, 21.97], [9.444, 1.81, 14.775], [0.887, 7.445, 21.975], [9.672, 5.875, 19.328], [7.879, 3.631, 23.493], [7.795, 7.22, 19.791], [3.425, 7.21, 15.203], [2.776, 7.995, 18.095], [0.735, 5.332, 14.318], [9.629, 4.78, 23.07], [0.472, 2.128, 19.72], [6.294, 6.058, 19.479], [2.625, 0.784, 21.485], [9.656, 0.561, 19.376], [9.721, 4.213, 17.967], [7.961, 3.228, 18.264], [2.629, 4.78, 23.07], [4.408, 8.492, 17.011], [6.131, 3.312, 21.675], [0.783, 8.182, 17.632], [4.38, 6.072, 23.436], [0.877, 2.194, 21.968], [4.393, 8.88, 23.497], [7.692, 5.403, 13.76], [1.491, 6.026, 17.418], [6.132, 4.782, 23.064], [7.887, 8.88, 23.494], [6.138, 8.564, 21.673], [2.194, 5.395, 15.721], [2.561, 1.915, 18.068], [9.63, 6.04, 21.489], [2.547, 6.228, 19.348], [3.244, 4.426, 18.641], [9.64, 10.033, 23.066], [9.64, 8.562, 21.681], [7.873, 4.725, 19.591], [5.882, 8.808, 15.716], [7.922, 10.035, 19.138], [0.892, 8.877, 23.502], [0.675, 5.637, 11.802], [4.318, 2.809, 18.074], [1.179, 3.469, 18.395], [7.882, 2.196, 21.964], [6.14, 10.03, 23.065], [9.283, 1.599, 17.464], [4.326, 4.848, 15.921], [6.134, 0.788, 21.483], [7.878, 6.073, 23.442], [7.887, 7.447, 21.969], [4.384, 0.821, 23.438], [2.628, 3.308, 21.685], [9.636, 0.787, 21.478], [2.623, 6.036, 21.487], [8.668, 6.986, 14.553], [7.935, 2.029, 19.837], [4.452, 6.913, 19.861], [5.135, 10.01, 18.04], [0.881, 6.069, 23.447], [2.638, 10.03, 23.07], [0.934, 4.871, 19.783], [9.629, 3.315, 21.676], [4.729, 3.243, 14.101], [6.44, 1.858, 17.777], [10.404, 7.349, 13.233], [2.33, 8.796, 13.202], [5.653, 6.799, 17.456], [6.074, 0.548, 15.916], [9.528, 7.182, 17.709], [0.384, 0.02, 15.995], [2.803, 1.939, 13.873], [4.267, 6.101, 11.839], [10.028, 3.924, 10.726], [0.782, 7.328, 19.716], [0.382, 9.804, 18.618], [3.67, 2.41, 11.573], [7.877, 1.089, 12.766], [2.202, 1.324, 15.944], [9.404, 0.265, 10.818], [7.867, 7.921, 16.298]]}, "notes_on_the_results": {"known_limit": "Where our DFT code holds a lanthanide's 4f shell in the core, it uses pslibrary's PAW files with an added f projector. That projector was set by agreement with VASP, so a repeat in VASP isn't wholly independent. "}, "run_times": ["melt and quench of 2 cells with the learned potential PET-MAD, 64 runs (162 atoms): 2,143 to 5,808 s each on 4 vCPUs (AMD EPYC, Intel Xeon).", "r²SCAN relaxation in our DFT code, 128 runs (162 atoms): 126 to 911 s each on 16 vCPUs (AMD EPYC, Intel Xeon).", "HSE06 single point in our DFT code, 4 runs (162 atoms): 661 to 1,191 s each on 16 vCPUs (AMD EPYC, Intel Xeon)."]}